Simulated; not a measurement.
{"formula": "CeCuMgS3", "space_group": "P2_1/m", "property": "effective masses", "method": {"name": "r²SCAN without spin–orbit coupling or phonons, as the bare bands' conductivity masses, averaged over each edge's carriers at 300 K", "program": "The DFT code and BoltzTraP2 26.3.1", "known_error": "We have no test on magnets or on bands as narrow as its holes', whose masses depend strongly on the functional, and whose real carriers often hop as small polarons."}, "notes": ["A carrier's mass is the harmonic mean over directions.", "The distance to the next band is the least at one k-point, among the states within 0.1 eV of the edge.", "The masses are averaged over magnetic domains.", "A density-of-states mass is that of one band with both spins which would hold as many carriers.", "The moments are held in their order, which a real crystal may have lost at 300 K. Another order, even of nearly the same energy, can halve or double a heavy mass.", "Values are capped at 50 mₑ. A heavier mass is only rough, and the interpolation's noise can make it far too light.", "Coordinates of k are in the reciprocal axes of the conventional cell.", "The remaining notes are on the crystal's structure and ground state.", "r²SCAN leaves the 4f electron of trivalent Ce at the Fermi level, which can make an insulator a metal. A partly filled 4f shell has several states in r²SCAN, and a calculation can end in one that is up to 0.1 eV per atom above the lowest.", "Beside the open 4f shell of trivalent Ce, Eu or Yb, the gap in r²SCAN usually opens at the 4f levels, and was 4 to 8 times too narrow in our tests on five oxides.", "r²SCAN can choose the wrong magnetic order, or give one to a crystal that really has none."], "caution": "Some of these results are doubtful; see the notes after them.", "values": {"electron_mass_mₑ": 0.7, "electron_masses_by_direction_mₑ": {"at 3° from a": 0.48, "along b": 0.68, "at 3° from the normal to the ab plane": 1.4}, "electron_density_of_states_mass_mₑ": 0.45, "effective_density_of_conduction_states_at_300_K_per_cm3": 7.5e+18, "conduction_bottom_at": "zone-boundary point k = (0, 0, 0.5)", "distance_to_the_next_conduction_band_of_its_spin_eV": 0.24, "distance_to_the_conduction_bottom_of_the_other_spin_eV": 0.22, "hole_mass_mₑ": 10, "hole_masses_by_direction_mₑ": {"along b": 4.0, "at 10° from c": 41, "at 10° from the normal to the bc plane": "over 50"}, "hole_density_of_states_mass_mₑ": 8.2, "effective_density_of_valence_states_at_300_K_per_cm3": 5.9e+20, "valence_top_at": "near k = (0.27, 0, 0.29)", "distance_to_the_next_valence_band_of_its_spin_eV": 0.0, "distance_to_the_valence_top_of_the_other_spin_eV": 0.5}, "structure": {"cell": {"a": 7.719, "b": 3.818, "c": 8.348, "beta": 103.67}, "sites": [["Ce", "2e", 0.1914, 0.25, 0.2397], ["Cu", "2e", 0.0851, 0.25, 0.585], ["Mg", "2e", 0.6614, 0.25, 0.155], ["S", "2e", 0.1011, 0.25, 0.864], ["S", "2e", 0.567, 0.25, 0.8416], ["S", "2e", 0.7665, 0.25, 0.4818]], "relaxed_in": "r²SCAN", "starting_structure": "a calculated one from the Alexandria database"}, "ground_state": {"method": "r²SCAN", "program": "dft", "energy_above_hull_meV_per_atom": 37, "magnetic_order": "ferromagnetic", "kind_of_order_is_decided_in_this_method": false}, "notes_on_the_results": {"notes": ["The valence band comes within 0.02 eV of its top at the zone-boundary point k = (0, 0, 0.5) too.", "Holes, whose edge lies at a point near k = (0.27, 0, 0.29): 3.95 mₑ along b, 41.3 at 10° from c and 74 at 10° from the normal to the bc plane, with a harmonic mean of 10.3. Their band comes within 0.02 eV of that edge at the zone-boundary point k = (0, 0, 0.5), where the gap counts as direct. Their density-of-states mass, that of one band with both spins which would hold as many carriers as all their valleys do, is 8.20 mₑ. At the edge's own wavevector, the next band of its spin lies 0.06 eV lower. Among the states within 0.1 eV of the edge, that vertical distance falls to zero. The other spin's edge lies about 0.50 eV lower.", "The gap of these bands, 0.54 eV, is well under HSE06's, 1.60, so their edges may be other states than the real ones, or have other shapes.", "The conduction band may be cerium's 4f, which r²SCAN misplaces.", "The remaining notes are on the crystal's structure and ground state.", "The magnetic order is undecided, since the lowest states are too close to rank with confidence.", "The gap depends on the order: in r²SCAN and on the same k-points, another state, with opposed spins and no net moment, has a gap that is 0.10 eV wider.", "A distortion to a lower symmetry shifts atoms by up to 0.02 Å, which is averaged out in the structure that is given."]}, "run_times": {"this_property": ["r²SCAN single point with band energies, 6 runs (12 atoms, 160 k-points, spin-polarised): from 23 s (bands at 122 k-points) to 94 s (bands at 205 k-points) on 16 vCPUs, summing to 5.7 min.", "BoltzTraP2, band interpolation and Boltzmann transport (12 atoms, 9 bands, 497 irreducible k-points): 9 s on 4 vCPUs (AMD EPYC).", "Together these used 91 vCPU-minutes."]}}